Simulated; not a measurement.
{"formula": "CrNiAs2", "space_group": "Pnnm", "property": "surface energy and work function", "of": {"face": "(1 0 0)", "terminations": ["As, with CrNi at 1.45 Å beneath it as cut", "As, with CrNi at 1.47 Å beneath it as cut"]}, "method": {"name": "r²SCAN on a slab", "program": "dft", "known_error": "In our r²SCAN tests on four faces of Fe and Ni, work functions were 0.25 to 1.0 eV too low, and Fe's mean surface energy matched measurement; other magnets' are untested."}, "notes": ["The slab was started in the crystal's magnetic order, and no other was tried at the face.", "The surface stress is rough: in our test on one face of a metal, it went from 0.8 to 1.9 N/m with the mesh and the thickness.", "The moments are sizes, for each element's outermost atoms, however deep those lie. Each is within a sphere whose radius is about 0.4 of its atom's shortest bond, so a change in that bond at the face changes the value by that alone.", "The cut isn't flat, but goes round some atoms.", "The slab's two sides differ, so its energy and stress are their means, and any pair of numbers is in the order of the terminations.", "The slab is bare and stoichiometric. A learned potential (PET-OMat) chose its cut and starting positions, from which r²SCAN relaxed it, with its middle held. A reconstruction may have been missed, and no other thickness was tried.", "The remaining notes are on the crystal's structure and ground state.", "The crystal's relaxation began in space group Pmn2_1 with 8 atoms in the primitive cell, and ended within 0.03 Å of the higher symmetry of space group Pnnm.", "r²SCAN puts the magnetic metals Cr, Fe and Co too low in energy beside many of their compounds, so one that has been made can seem unstable, most of all where that element is among its competing phases.", "r²SCAN can give a metal moments that are too large, or that the real one lacks, and can choose the wrong order."], "caution": "The crystal's structure or ground state is in some doubt; see the notes after the results.", "values": {"mean_surface_energy_J_per_m2": 1.52, "work_function_eV": [4.99, 4.88], "mean_tensile_surface_stress_averaged_over_directions_N_per_m": 2.0, "outer_atoms_move_out_from_slab_middle_A": [{"As": -0.28}, {"As": -0.31}], "moment_within_spheres_of_topmost_atoms_μB": [{"Cr": 3.01}, {"Cr": 2.91}], "their_moment_within_spheres_in_the_crystal_μB": [{"Cr": 2.73}, {"Cr": 2.71}]}, "structure": {"cell": {"a": 5.305, "b": 6.39, "c": 3.655}, "sites": [["Cr", "2a", 0, 0, 0], ["Ni", "2d", 0, 0.5, 0.5], ["As", "4g", 0.2281, 0.3402, 0]], "relaxed_in": "r²SCAN", "starting_structure": "a calculated one from the Open Quantum Materials Database", "slab": {"atoms": 32, "thickness_A": 10.6, "surface_cell": {"a": 3.66, "b": 12.78, "gamma": 90.0}}}, "ground_state": {"method": "r²SCAN", "program": "dft", "energy_above_hull_meV_per_atom": 57, "magnetic_order": "antiferromagnetic"}, "notes_on_the_results": {"notes": ["The cut breaks 17.1 Ni–As (2.42 to 2.43 Å), 8.6 Cr–As (2.48 to 2.51 Å) and 8.6 Cr–Ni (2.64 to 2.66 Å) bonds per nm², for the two new faces together.", "Another cut of this face gives 1.35 J/m², as the mean of its two sides.", "The remaining notes are on the crystal's structure and ground state.", "In its magnetic order, a distortion shifts atoms by up to 0.09 Å, which is averaged out in the structure that is given."]}, "run_times": {"this_property": ["The learned potential PET-OMat, first guess at the structure, which DFT may not use (32 atoms): 24 s on 4 vCPUs (Intel Xeon).", "The learned potential PET-OMat, screening and relaxations of candidate slabs, 3 runs (at most 96 atoms): from 61 s (1 face) to 2.7 min (5 faces) on 16 vCPUs, summing to 5.5 min.", "r²SCAN relaxation in a fixed cell, 5 runs (spin-polarised, cell with vacuum): from 75 s (32 atoms, 30 k-points, 7 steps) to 12 min (96 atoms, 20 k-points, 10 steps) on 16 vCPUs (AMD EPYC), summing to 22 min.", "r²SCAN relaxation in a fixed cell (96 atoms, 20 k-points, spin-polarised, cell with vacuum, 9 steps): 13 min on 32 vCPUs (AMD EPYC).", "r²SCAN single point, 9 runs (spin-polarised): from 81 s (32 atoms, 75 k-points, cell with vacuum) to 12 min (96 atoms, 30 k-points, cell with vacuum) on 16 vCPUs (AMD EPYC), summing to 36 min.", "Together these used 24 vCPU-hours.", "These runs were for 6 cuts of its faces together."]}}